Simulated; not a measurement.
{"series": "an adatom's exchange into the top layer, as the crystal changes (dopant: In; its sublattice: cation sites; face: (110); cover: none)", "what_changes": "the crystal", "about": "These values are gathered from the members' own records, and the series may have further members that aren't given here. A pair of members is compared in the methods that have both. The methods disagree on it if two put it in opposite orders, each by more than any stated margin, and it's otherwise too close to tell if one is within that margin. Signs are counted likewise. A percentage is null where the mean size is within the margin. Agreement between methods doesn't show that they're right.", "quantities": [{"quantity": "the barrier from the lowest earlier minimum on the surface to the saddle, in eV", "methods_and_checks": ["Plane-wave PAW DFT on slabs in the DFT code, with no zero-point terms. A learned potential proposed the structures, r²SCAN+rVV10 converged them, and any other method is a single point on those. This sort of step hasn't been checked against measurements. Where 17 of our saddles' energies from the gas were set against experiments, mostly for small molecules on silicon and metals, r²SCAN+rVV10 was off by 0.38 eV on average (70% of their mean size), and too low in 16. On the same structures the error was 0.30 eV (55%) in rev-vdW-DF2, 0.28 eV (51%) in RPBE. RPBE has no dispersion term, so can put a state that dispersion binds, as it does a large adsorbed molecule, far too high. The methods' agreement is therefore also counted without it."], "members": [{"member": "AlAs", "r²SCAN+rVV10": 1.67, "HSE06-D3(BJ)": 1.71, "rev-vdW-DF2": 1.52, "RPBE": 1.57}, {"member": "GaAs", "note": "Its own record lists a doubt. ", "r²SCAN+rVV10": 1.5, "HSE06-D3(BJ)": 1.55, "rev-vdW-DF2": 1.3, "RPBE": 1.44}, {"member": "GaSb", "r²SCAN+rVV10": 1.03, "HSE06-D3(BJ)": 1.09, "rev-vdW-DF2": 0.82, "RPBE": 0.92}], "agreement": {"margin": 0.03, "all methods but RPBE": {"on_each_member's_sign": {"agree": 3, "disagree": 0}, "on_each_pair's_order": {"agree": 3, "disagree": 0}}, "all methods": {"on_each_member's_sign": {"agree": 3, "disagree": 0}, "on_each_pair's_order": {"agree": 3, "disagree": 0}}, "HSE06-D3(BJ) against r²SCAN+rVV10": {"on_each_member's_sign": {"agree": 3, "disagree": 0}, "on_each_pair's_order": {"agree": 3, "disagree": 0}, "mean_difference": 0.05, "mean_absolute_difference_as_percent_of_the_mean_size": 3.6, "mean_absolute_difference_in_changes_between_members_as_percent_of_their_mean_size": 3.1}, "rev-vdW-DF2 against r²SCAN+rVV10": {"on_each_member's_sign": {"agree": 3, "disagree": 0}, "on_each_pair's_order": {"agree": 3, "disagree": 0}, "mean_difference": -0.187, "mean_absolute_difference_as_percent_of_the_mean_size": 13.3, "mean_absolute_difference_in_changes_between_members_as_percent_of_their_mean_size": 9.4}, "RPBE against r²SCAN+rVV10": {"on_each_member's_sign": {"agree": 3, "disagree": 0}, "on_each_pair's_order": {"agree": 3, "disagree": 0}, "mean_difference": -0.09, "mean_absolute_difference_as_percent_of_the_mean_size": 6.4, "mean_absolute_difference_in_changes_between_members_as_percent_of_their_mean_size": 7.8}}}, {"quantity": "the largest rise on the whole way from the reactants to the products, any desorption included, in eV", "methods_and_checks": ["Plane-wave PAW DFT on slabs in the DFT code, with no zero-point terms. A learned potential proposed the structures, r²SCAN+rVV10 converged them, and any other method is a single point on those. This sort of step hasn't been checked against measurements. Where 17 of our saddles' energies from the gas were set against experiments, mostly for small molecules on silicon and metals, r²SCAN+rVV10 was off by 0.38 eV on average (70% of their mean size), and too low in 16. On the same structures the error was 0.30 eV (55%) in rev-vdW-DF2, 0.28 eV (51%) in RPBE. RPBE has no dispersion term, so can put a state that dispersion binds, as it does a large adsorbed molecule, far too high. The methods' agreement is therefore also counted without it."], "members": [{"member": "AlAs", "r²SCAN+rVV10": 1.67, "HSE06-D3(BJ)": 1.71, "rev-vdW-DF2": 1.52, "RPBE": 1.57}, {"member": "GaAs", "note": "Its own record lists a doubt. ", "r²SCAN+rVV10": 1.5, "HSE06-D3(BJ)": 1.55, "rev-vdW-DF2": 1.3, "RPBE": 1.44}, {"member": "GaSb", "r²SCAN+rVV10": 1.03, "HSE06-D3(BJ)": 1.09, "rev-vdW-DF2": 0.82, "RPBE": 0.92}], "agreement": {"margin": 0.03, "all methods but RPBE": {"on_each_member's_sign": {"agree": 3, "disagree": 0}, "on_each_pair's_order": {"agree": 3, "disagree": 0}}, "all methods": {"on_each_member's_sign": {"agree": 3, "disagree": 0}, "on_each_pair's_order": {"agree": 3, "disagree": 0}}, "HSE06-D3(BJ) against r²SCAN+rVV10": {"on_each_member's_sign": {"agree": 3, "disagree": 0}, "on_each_pair's_order": {"agree": 3, "disagree": 0}, "mean_difference": 0.05, "mean_absolute_difference_as_percent_of_the_mean_size": 3.6, "mean_absolute_difference_in_changes_between_members_as_percent_of_their_mean_size": 3.1}, "rev-vdW-DF2 against r²SCAN+rVV10": {"on_each_member's_sign": {"agree": 3, "disagree": 0}, "on_each_pair's_order": {"agree": 3, "disagree": 0}, "mean_difference": -0.187, "mean_absolute_difference_as_percent_of_the_mean_size": 13.3, "mean_absolute_difference_in_changes_between_members_as_percent_of_their_mean_size": 9.4}, "RPBE against r²SCAN+rVV10": {"on_each_member's_sign": {"agree": 3, "disagree": 0}, "on_each_pair's_order": {"agree": 3, "disagree": 0}, "mean_difference": -0.09, "mean_absolute_difference_as_percent_of_the_mean_size": 6.4, "mean_absolute_difference_in_changes_between_members_as_percent_of_their_mean_size": 7.8}}}, {"quantity": "the reaction energy, in eV", "methods_and_checks": ["Plane-wave PAW DFT on slabs in the DFT code, with no zero-point terms. A learned potential proposed the structures, r²SCAN+rVV10 converged them, and any other method is a single point on those. This sort of step hasn't been checked against measurements. Where 17 of our saddles' energies from the gas were set against experiments, mostly for small molecules on silicon and metals, r²SCAN+rVV10 was off by 0.38 eV on average (70% of their mean size), and too low in 16. On the same structures the error was 0.30 eV (55%) in rev-vdW-DF2, 0.28 eV (51%) in RPBE. RPBE has no dispersion term, so can put a state that dispersion binds, as it does a large adsorbed molecule, far too high. The methods' agreement is therefore also counted without it."], "members": [{"member": "AlAs", "r²SCAN+rVV10": 1.0, "HSE06-D3(BJ)": 0.95, "rev-vdW-DF2": 1.04, "RPBE": 1.04}, {"member": "GaAs", "note": "Its own record lists a doubt. ", "r²SCAN+rVV10": 0.43, "HSE06-D3(BJ)": 0.39, "rev-vdW-DF2": 0.4, "RPBE": 0.46}, {"member": "GaSb", "r²SCAN+rVV10": 0.3, "HSE06-D3(BJ)": 0.3, "rev-vdW-DF2": 0.26, "RPBE": 0.33}], "agreement": {"margin": 0.03, "all methods but RPBE": {"on_each_member's_sign": {"agree": 3, "disagree": 0}, "on_each_pair's_order": {"agree": 3, "disagree": 0}}, "all methods": {"on_each_member's_sign": {"agree": 3, "disagree": 0}, "on_each_pair's_order": {"agree": 3, "disagree": 0}}, "HSE06-D3(BJ) against r²SCAN+rVV10": {"on_each_member's_sign": {"agree": 3, "disagree": 0}, "on_each_pair's_order": {"agree": 3, "disagree": 0}, "mean_difference": -0.03, "mean_absolute_difference_as_percent_of_the_mean_size": 5.2, "mean_absolute_difference_in_changes_between_members_as_percent_of_their_mean_size": 7.1}, "rev-vdW-DF2 against r²SCAN+rVV10": {"on_each_member's_sign": {"agree": 3, "disagree": 0}, "on_each_pair's_order": {"agree": 3, "disagree": 0}, "mean_difference": -0.01, "mean_absolute_difference_as_percent_of_the_mean_size": 6.4, "mean_absolute_difference_in_changes_between_members_as_percent_of_their_mean_size": 11.4}, "RPBE against r²SCAN+rVV10": {"on_each_member's_sign": {"agree": 3, "disagree": 0}, "on_each_pair's_order": {"agree": 3, "disagree": 0}, "mean_difference": 0.0333, "mean_absolute_difference_as_percent_of_the_mean_size": 5.8, "mean_absolute_difference_in_changes_between_members_as_percent_of_their_mean_size": 1.4}}}]}